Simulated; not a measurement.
{"material": "amorphous Hf₄₇La₂₉Ta₁₅Si₉ oxide", "family": "amorphous high-κ oxides", "design": {"base": "Hf", "second": "Si", "second_percent": 9, "third": "Ta", "third_percent": 15, "fourth": "La", "fourth_percent": 29, "nitrogen": 0}, "nominal_atomic_percent": {"Hf": 16.04, "La": 9.9, "O": 65.87, "Si": 3.07, "Ta": 5.12}, "method": "One cell of this glass, which learned potentials quenched from the melt and DFT then relaxed. One cell's values scatter about the glass's. Springs kept the hot anions from pairing. So fast a quench leaves more disorder than a real glass has, and the composition may really crystallise or unmix. VASP then calculated the cells in r²SCAN+rVV10 at one k-point, without spin. A cell counts as relaxed if no force is over 0.15 eV/Å. A learned potential proposes how the ions follow a strain or a field, and directions in which it slides are pinned. That can leave one cell's modulus a fifth too high. The moduli are Voigt's averages, an upper bound. Neighbours are counted within 1.32 times the cation's usual distance to its three nearest anions, and their means are over the cations. The mean bond length averages each kind of bond's median. The formation energy is from the elements' crystals and molecules, whose runs had their own cutoff and k-meshes, with no correction. The electrons' responses are plain r²SCAN's. The spectrum is of independent electrons on a finer mesh, with the empty bands raised by HSE06's shift. Tauc's line is fitted where α is 30,000 to 200,000 per cm, and no gap is given where it ends well below the cells' lowest transitions. The index is at 633 nm, from ε∞ in a finite field, with that spectrum's dispersion.", "check_against_measurements": {"summary": "Against measurements on dense films and bulk glasses of oxides and oxynitrides, this method's mean error, and its root-mean-square error in a change, were: density 1% low and 5% (45 cases); Young's modulus 18% low and 21% (29 cases); index 1% high and 3% (34 cases); dielectric constant κ 3% low and 37% (76 cases); Tauc gap 13% low and 23% (31 cases, and 1 with no value). Over amorphous materials of all sorts, they were 1% high and 2% for 50 bond lengths, and 1% high and 13% for 53 coordination numbers. No formation energy or thermal conductivity was compared.", "properties": {"density": {"bar": "met", "least_change_taken_as_resolved": "12%"}, "Young's modulus": {"bar": "missed, with an error in a change of 21% (23% among films), against a bar of 11% and 64% for predicting no change", "least_change_taken_as_resolved": "26%"}, "refractive index": {"bar": "missed, with an error in a change of 4.1% among films, against a bar of 3.5% and 19% for predicting no change", "least_change_taken_as_resolved": "7%"}, "dielectric constant κ": {"bar": "missed, with an error in a change of 37% (45% among films), against a bar of 15% and 90% for predicting no change", "least_change_taken_as_resolved": "57%"}, "Tauc gap": {"bar": "missed, with an error in a change of 23%, against a bar of 9% and 39% for predicting no change", "least_change_taken_as_resolved": "26%"}, "mean bond length": {"bar": "missed, with an error in a change of 2.7% among films, against a bar of 2% and 22% for predicting no change", "least_change_taken_as_resolved": "4%"}, "mean coordination number": {"bar": "missed, with an error in a change of 13% (15% among films), against a bar of 10% and 69% for predicting no change", "least_change_taken_as_resolved": "17%"}}}, "atoms_in_the_cell": {"Hf": 16, "La": 9, "O": 64, "Si": 3, "Ta": 5}, "density_g_per_cm3": 7.557, "youngs_modulus_gpa": 97.392, "mean_coordination": 6.091, "mean_bond_length_angstrom": 2.179, "formation_energy_ev_per_atom": -3.589, "static_dielectric_constant": 18.752, "refractive_index": 2.01, "tauc_gap_ev": 5.444, "bulk_modulus_gpa": 102.041, "shear_modulus_gpa": 36.315, "electronic_dielectric_constant": 3.924, "hse06_gap_between_levels_at_gamma_ev": 5.114, "failures": [], "structure_from_the_learned_potential": {"cubic_cell_side_angstrom": 11.065, "positions_angstrom": {"Hf": [[4.892, 4.758, 6.302], [0.4, 8.633, 1.08], [5.933, 8.517, 5.232], [4.824, 1.745, 0.699], [10.719, 5.558, 2.055], [3.822, 1.853, 4.961], [0.839, 0.68, 2.992], [3.885, 9.79, 2.171], [10.767, 6.229, 10.1], [2.275, 9.901, 5.441], [7.483, 0.363, 10.309], [2.637, 4.063, 2.976], [0.059, 8.836, 8.183], [9.388, 3.403, 9.347], [6.502, 0.303, 3.219], [10.732, 0.324, 10.381]], "La": [[7.251, 2.122, 6.147], [8.73, 2.532, 1.957], [3.641, 7.792, 7.52], [7.987, 5.67, 4.473], [0.082, 1.474, 6.658], [3.904, 1.169, 8.316], [9.513, 9.546, 4.398], [7.438, 8.189, 1.583], [3.255, 6.539, 0.401]], "O": [[2.703, 0.761, 6.189], [5.201, 6.631, 5.566], [1.812, 9.368, 7.37], [10.638, 4.86, 8.615], [10.326, 6.996, 3.754], [1.749, 3.039, 7.572], [2.365, 8.552, 1.552], [5.704, 1.387, 9.953], [8.984, 1.75, 10.497], [7.498, 3.991, 9.611], [7.186, 6.587, 9.635], [1.883, 4.55, 9.976], [9.372, 4.508, 2.978], [3.835, 3.917, 4.629], [9.803, 7.335, 1.132], [7.424, 0.27, 8.165], [3.084, 1.932, 10.282], [7.597, 1.858, 3.804], [9.278, 2.699, 7.522], [0.967, 3.923, 1.559], [3.244, 3.009, 1.315], [6.669, 4.201, 5.578], [0.966, 6.605, 0.608], [3.089, 5.473, 7.216], [0.6, 5.241, 6.185], [1.161, 6.984, 8.736], [4.091, 10.661, 0.307], [10.288, 1.626, 3.307], [0.891, 1.108, 0.893], [7.225, 10.046, 5.724], [5.448, 5.183, 10.946], [2.116, 2.208, 3.717], [0.477, 10.833, 4.97], [4.975, 8.302, 1.03], [6.833, 5.813, 2.144], [11.001, 9.929, 2.46], [9.933, 4.72, 0.112], [4.353, 9.987, 8.665], [0.56, 9.43, 10.348], [6.798, 0.813, 1.159], [4.582, 0.782, 2.489], [9.159, 10.385, 10.975], [4.218, 5.252, 2.16], [8.029, 10.113, 2.78], [5.505, 5.079, 8.237], [10.879, 10.942, 8.419], [2.137, 7.831, 4.997], [10.841, 7.999, 6.231], [8.379, 6.281, 6.856], [9.164, 0.333, 6.148], [5.498, 0.881, 4.945], [4.222, 7.606, 9.725], [4.191, 9.35, 5.831], [6.364, 8.202, 7.378], [7.553, 7.837, 4.119], [5.461, 9.437, 3.388], [2.59, 10.511, 3.519], [6.77, 9.455, 10.365], [4.708, 2.651, 6.706], [1.332, 5.574, 3.434], [6.011, 3.279, 1.532], [9.66, 7.602, 9.222], [0.247, 2.352, 9.814], [8.939, 9.183, 7.57]], "Si": [[5.7, 4.862, 1.521], [6.39, 5.153, 9.571], [8.139, 10.48, 7.008]], "Ta": [[0.637, 6.744, 5.062], [7.934, 7.476, 8.095], [1.643, 2.907, 11.058], [1.474, 4.797, 7.922], [4.917, 9.285, 10.293]]}}, "structure_relaxed_by_dft": {"cubic_cell_side_angstrom": 11.037, "positions_angstrom": {"Hf": [[4.878, 4.72, 6.249], [0.368, 8.639, 1.062], [5.932, 8.487, 5.209], [4.786, 1.739, 0.701], [10.69, 5.571, 2.062], [3.85, 1.781, 4.867], [0.843, 0.657, 3.013], [3.869, 9.776, 2.183], [10.763, 6.207, 10.056], [2.27, 9.848, 5.46], [7.442, 0.372, 10.274], [2.627, 4.046, 2.977], [0.075, 8.852, 8.174], [9.349, 3.403, 9.321], [6.503, 0.297, 3.211], [10.692, 0.349, 10.31]], "La": [[7.225, 2.105, 6.148], [8.812, 2.477, 1.994], [3.667, 7.73, 7.494], [7.955, 5.652, 4.446], [0.064, 1.547, 6.488], [3.85, 1.194, 8.267], [9.489, 9.466, 4.398], [7.411, 8.167, 1.566], [3.235, 6.538, 0.419]], "O": [[2.712, 0.75, 6.141], [5.215, 6.601, 5.528], [1.846, 9.31, 7.378], [10.609, 4.836, 8.578], [10.299, 6.974, 3.767], [1.755, 2.996, 7.593], [2.328, 8.575, 1.555], [5.673, 1.405, 9.921], [8.942, 1.752, 10.489], [7.455, 3.989, 9.542], [7.16, 6.586, 9.64], [1.881, 4.545, 9.961], [9.346, 4.487, 2.964], [3.88, 3.86, 4.572], [9.754, 7.346, 1.176], [7.407, 0.279, 8.139], [3.029, 1.878, 10.282], [7.594, 1.858, 3.788], [9.252, 2.69, 7.494], [0.949, 3.927, 1.569], [3.223, 3.012, 1.308], [6.69, 4.202, 5.607], [0.94, 6.608, 0.625], [3.068, 5.436, 7.127], [0.579, 5.174, 6.173], [1.198, 6.922, 8.719], [4.084, 10.662, 0.349], [10.346, 1.687, 3.5], [0.8, 1.127, 0.931], [7.249, 9.972, 5.709], [5.402, 5.159, 10.905], [2.108, 2.199, 3.713], [0.478, 10.75, 4.971], [4.937, 8.296, 1.03], [6.816, 5.803, 2.116], [10.948, 9.919, 2.462], [9.896, 4.717, 0.101], [4.312, 9.995, 8.654], [0.574, 9.438, 10.3], [6.736, 0.762, 1.147], [4.546, 0.839, 2.558], [9.133, 10.348, 10.901], [4.202, 5.242, 2.153], [8.044, 10.108, 2.764], [5.449, 5.115, 8.199], [10.883, 10.951, 8.346], [2.154, 7.785, 4.998], [10.841, 7.971, 6.241], [8.352, 6.297, 6.839], [9.144, 0.338, 6.114], [5.536, 0.804, 4.964], [4.2, 7.599, 9.711], [4.194, 9.311, 5.793], [6.327, 8.188, 7.368], [7.547, 7.818, 4.071], [5.47, 9.414, 3.36], [2.594, 10.516, 3.54], [6.749, 9.426, 10.296], [4.725, 2.623, 6.647], [1.334, 5.565, 3.437], [5.992, 3.257, 1.527], [9.654, 7.587, 9.201], [0.211, 2.372, 9.806], [8.938, 9.169, 7.569]], "Si": [[5.681, 4.841, 1.504], [6.346, 5.158, 9.53], [8.14, 10.457, 6.993]], "Ta": [[0.645, 6.7, 5.067], [7.909, 7.481, 8.097], [1.617, 2.908, 0.005], [1.476, 4.776, 7.906], [4.891, 9.281, 10.268]]}}, "run_times": ["melt and quench on the learned potential PET-MAD-S 1.6 (with VASP's single points, to correct its pressure), 6 runs (97 to 103 atoms): 11,035 to 12,779 s each on 4 vCPUs (AMD EPYC).", "r²SCAN+rVV10 relaxation in VASP, 6 runs (97 to 103 atoms): 516 to 8,503 s each on 16 vCPUs (AMD EPYC).", "r²SCAN response to a field in VASP, 4 runs (97 to 102 atoms): 1,934 to 3,884 s each on 16 vCPUs (AMD EPYC).", "r²SCAN+rVV10 force constants in VASP, 4 runs (97 to 102 atoms): 859 to 2,258 s each on 16 vCPUs (AMD EPYC).", "r²SCAN+rVV10 elastic constants in VASP, 6 runs (97 to 103 atoms): 1,133 to 2,687 s each on 16 vCPUs (AMD EPYC, Intel Xeon).", "HSE06 levels in VASP, 4 runs (97 to 102 atoms): 313 to 441 s each on 16 vCPUs (AMD EPYC, Intel Xeon).", "r²SCAN optical spectrum in VASP, 4 runs (97 to 102 atoms): 822 to 1,637 s each on 16 vCPUs (AMD EPYC)."]}